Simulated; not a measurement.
{"formula": "TiO2", "space_group": "P4_2/mnm", "property": "Seebeck coefficient against doping and temperature", "of": {"carriers": "electrons"}, "method": {"name": "Boltzmann equation at a constant relaxation time, on r²SCAN's bands with spin–orbit coupling", "program": "The DFT code and BoltzTraP2 26.3.1", "known_error": "In our only tests with gaps over 1 eV in r²SCAN, on three oxides and TiCoSb, whose gaps reach 2.2 eV, it fell short of all 14 measured coefficients, typically by a third."}, "notes": ["BoltzTraP2 interpolated the bands from 403 k-points that symmetry leaves distinct, and misses further points near the edges by about 1 meV.", "Each mass is that of one parabolic band with as many electrons and the same conductivity or Seebeck coefficient.", "The values without an axis are for grains of all orientations side by side.", "While one sign of carrier conducts, the coefficient depends on how the relaxation time changes with energy, and not on its length. The second set of values has scattering in proportion to the density of states, which in doped crystals missed measurements by more, nearly always falling short, and sometimes had the wrong sign.", "Doping only moves the Fermi level in the static crystal's bands, which is crude at 10²¹ per cm³. Phonon drag and polarons are left out, and whether the crystal can be so doped or so heated isn't calculated.", "The remaining notes are on the crystal's structure and ground state.", "A real form can lie above another if it is made at high pressure or temperature. DFT can also misrank two forms, as r²SCAN puts rutile above anatase, and hcp Co above bcc.", "The gap in r²SCAN is typically 20 to 30% too narrow, by our tests."], "caution": "Some of these results are doubtful; see the notes after them.", "structure": {"cell": {"a": 4.597, "c": 2.953}, "sites": [["Ti", "2a", 0, 0, 0], ["O", "4f", 0.3046, 0.3046, 0]], "relaxed_in": "r²SCAN", "starting_structure": "a measured one from the Crystallography Open Database"}, "values": {"net_doping_per_cm3": [1e+18, 1e+19, 1e+20, 1e+21], "seebeck_coefficient_microvolt_per_K": {"300 K": [-710, -513, -324, -154], "600 K": [-817, -619, -422, -230], "900 K": [-864, -666, -468, -272]}, "seebeck_coefficient_with_scattering_by_density_of_states_microvolt_per_K": {"300 K": [-525, -330, -162, -86], "600 K": [-704, -507, -314, -156], "900 K": [-790, -591, -395, -213]}, "seebeck_coefficient_by_axis_microvolt_per_K": {"a": {"300 K": [-722, -524, -333, -157], "600 K": [-820, -622, -424, -232], "900 K": [-865, -667, -469, -273]}, "c": {"300 K": [-693, -497, -310, -148], "600 K": [-812, -614, -417, -228], "900 K": [-862, -664, -466, -271]}}, "conductivity_over_relaxation_time_1e18_per_ohm_m_s": {"300 K": [0.026, 0.26, 2.6, 25], "600 K": [0.023, 0.23, 2.3, 22], "900 K": [0.02, 0.2, 2.0, 20]}, "conductivity_over_relaxation_time_by_axis_1e18_per_ohm_m_s": {"a": {"300 K": [0.023, 0.23, 2.3, 23], "600 K": [0.021, 0.21, 2.1, 21], "900 K": [0.019, 0.19, 1.9, 19]}, "c": {"300 K": [0.032, 0.32, 3.1, 27], "600 K": [0.026, 0.26, 2.5, 24], "900 K": [0.022, 0.22, 2.2, 22]}}, "fermi_level_above_the_conduction_band_bottom_eV": {"300 K": [-0.12, -0.06, 0.0, 0.08], "600 K": [-0.33, -0.21, -0.09, 0.04], "900 K": [-0.56, -0.38, -0.21, -0.02]}, "conductivity_mass_in_electron_masses": {"300 K": [1.1, 1.1, 1.1, 1.1], "600 K": [1.2, 1.2, 1.2, 1.3], "900 K": [1.4, 1.4, 1.4, 1.4]}, "seebeck_mass_in_electron_masses": {"300 K": [5.4, 5.4, 5.7, 6.3], "600 K": [6.1, 6.1, 6.2, 6.2], "900 K": [5.9, 5.9, 5.9, 5.8]}, "highest_power_factor_over_relaxation_time_1e10_W_per_m_K2_s": {"300 K": 58, "600 K": 120, "900 K": 150}, "doping_at_that_power_factor_per_cm3": {"300 K": 1e+21, "600 K": 1e+21, "900 K": 1e+21}, "seebeck_coefficient_at_that_power_factor_microvolt_per_K": {"300 K": -154, "600 K": -230, "900 K": -272}, "gap_of_these_bands_eV": 2.22}, "ground_state": {"method": "r²SCAN", "program": "dft", "energy_above_hull_meV_per_atom": 14, "magnetic_order": "none"}, "notes_on_the_results": {"notes": ["The bands have a gap of 2.22 eV, against a gap of 2.22 eV without spin–orbit coupling.", "Within 0.3 eV of their bottom, the conduction bands have minima at Γ (one valley), at M (one valley, shared by 2 bands, 0.04 eV higher) and at R (2 valleys, shared by 2 bands, 0.05 eV higher). Valleys with a barrier of under 15 meV between them count as one.", "The highest power factor is sought among the dopings of 10¹⁷ to 10²¹ per cm³ that give the coefficient the carriers' own sign, and leave the Fermi level within 0.5 eV of the gap. At 300, 600 and 900 K it is still rising at one of those limits.", "The remaining notes are on the crystal's structure and ground state.", "The crystal lies 14 meV per atom above another structure of this formula, a measured one (COD 7206075) in space group I4_1/amd."]}, "run_times": {"this_property": ["r²SCAN+SOC single point with band energies (6 atoms, 144 k-points, bands at 74 k-points): 27 s on 4 vCPUs (Intel Xeon).", "r²SCAN+SOC single point with band energies, 2 runs (6 atoms, 144 k-points): 19 s (bands at 211 k-points) and 19 s (bands at 150 k-points) on 16 vCPUs (AMD EPYC).", "BoltzTraP2, band interpolation and Boltzmann transport (6 atoms, 9 bands, 403 irreducible k-points): 9 s on 4 vCPUs (AMD EPYC).", "BoltzTraP2, band interpolation and search for valleys (6 atoms, 9 bands, 403 irreducible k-points): 4 s on 4 vCPUs (AMD EPYC).", "Together these used 13 vCPU-minutes."]}}